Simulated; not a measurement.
{"series": "Na on Mg's site in different crystals", "what_changes": "the host, in order of its band gap", "about": "These values are gathered from the members' own records, and the series may have further members that aren't given here. A pair of members is compared in the methods that have both. The methods disagree on it if two put it in opposite orders, each by more than any stated margin, and it's otherwise too close to tell if one is within that margin. Signs are counted likewise. A percentage is null where the mean size is within the margin. Agreement between methods doesn't show that they're right.", "quantities": [{"quantity": "the donor level, at which it stops being positive, in eV below the conduction-band bottom", "methods_and_checks": ["Each member is one guest atom in a supercell at one k-point, corrected for the cell's size, and usually by a larger cell in r²SCAN, which in narrow gaps has four. With VASP its structures were searched for in PBEsol and relaxed in r²SCAN, with rVV10 where that is named. The hybrids HSE06 and DD-RSH-CAM, in our DFT code, start mainly from those and from each other's, and r²SCAN's levels are set against HSE06's band edges, so the three aren't independent. Spin–orbit coupling is left out. Where an element has several sites, members may be on different ones. A value that isn't settled is left out, and the members' own records have further doubts. On 104 measured levels r²SCAN was 14% of the gap off on average, which passed our mark. It missed on 3d metals on a site and in Ge. On 105 measured levels HSE06 was 13% of the gap off on average, which passed our mark. It missed on 3d metals on a site, on interstitials and in Ge. On 98 measured levels DD-RSH-CAM was 16% of the gap off on average, which passed our mark. It missed on 3d metals on a site, on interstitials, in Ge, on single acceptors, on interstitial hydrogen and on 3d metals. The tests of the method as it's run here weren't blind: the calculation, and our rules for which values count, were refined after results on those cases had been seen, though nothing was fitted to them. In earlier blind tests against measurement, all three passed our mark on hydrogen and missed it on single donors, and r²SCAN passed it on 3d metals and missed it on single acceptors. A level in the gap is never negative, so the tally of signs says nothing here."], "members": [{"member": "MgZn7Se8 (F-43m)", "note": "None is counted, though there may be one, in r²SCAN. It isn't settled in HSE06 and DD-RSH-CAM."}, {"member": "MgZn3Se4 (P-43m)", "note": "None is counted, though there may be one, in r²SCAN.", "HSE06": 2.44, "DD-RSH-CAM": 2.83}, {"member": "Mg3CdTe4 (P-43m)", "note": "It is (+1/−1) in HSE06 and DD-RSH-CAM. None is counted, though there may be one, in r²SCAN+rVV10.", "HSE06": 2.37, "DD-RSH-CAM": 2.7}, {"member": "MgZnSe2 (P-4m2)", "note": "It is (+1/−1) in HSE06 and DD-RSH-CAM. It isn't settled in r²SCAN+rVV10.", "HSE06": 2.44, "DD-RSH-CAM": 2.91}, {"member": "MgZnO2 (Pmc2_1)", "note": "None is counted, though there may be one, in r²SCAN. In DD-RSH-CAM a state came from a start with a further trapped hole, which r²SCAN wasn't given.", "HSE06": 3.7, "DD-RSH-CAM": 4.07}, {"member": "MgO (Fm-3m)", "note": "None is counted, though there may be one, in r²SCAN and HSE06. In DD-RSH-CAM a state came from a start with a further trapped hole, which r²SCAN wasn't given.", "DD-RSH-CAM": 7.2}, {"member": "MgAl2O4 (Fd-3m)", "note": "None is counted, though there may be one, in r²SCAN.", "HSE06": 6.57, "DD-RSH-CAM": 7.16}], "agreement": {"margin": 0.05, "HSE06 against DD-RSH-CAM": {"on_each_member's_sign": {"agree": 5, "disagree": 0}, "on_each_pair's_order": {"agree": 9, "disagree": 0, "too_close_to_tell": 1}, "mean_difference": -0.43, "mean_absolute_difference_as_percent_of_the_mean_size": 10.9, "mean_absolute_difference_in_changes_between_members_as_percent_of_their_mean_size": 6.1}}}, {"quantity": "the acceptor level, at which it turns negative, in eV above the valence-band top", "methods_and_checks": ["Each member is one guest atom in a supercell at one k-point, corrected for the cell's size, and usually by a larger cell in r²SCAN, which in narrow gaps has four. With VASP its structures were searched for in PBEsol and relaxed in r²SCAN, with rVV10 where that is named. The hybrids HSE06 and DD-RSH-CAM, in our DFT code, start mainly from those and from each other's, and r²SCAN's levels are set against HSE06's band edges, so the three aren't independent. Spin–orbit coupling is left out. Where an element has several sites, members may be on different ones. A value that isn't settled is left out, and the members' own records have further doubts. On 104 measured levels r²SCAN was 14% of the gap off on average, which passed our mark. It missed on 3d metals on a site and in Ge. On 105 measured levels HSE06 was 13% of the gap off on average, which passed our mark. It missed on 3d metals on a site, on interstitials and in Ge. On 98 measured levels DD-RSH-CAM was 16% of the gap off on average, which passed our mark. It missed on 3d metals on a site, on interstitials, in Ge, on single acceptors, on interstitial hydrogen and on 3d metals. The tests of the method as it's run here weren't blind: the calculation, and our rules for which values count, were refined after results on those cases had been seen, though nothing was fitted to them. In earlier blind tests against measurement, all three passed our mark on hydrogen and missed it on single donors, and r²SCAN passed it on 3d metals and missed it on single acceptors. A level in the gap is never negative, so the tally of signs says nothing here."], "members": [{"member": "MgZn7Se8 (F-43m)", "note": "It rests on a trapped carrier's orbital in r²SCAN. It isn't settled in HSE06 and DD-RSH-CAM.", "r²SCAN": 0.55}, {"member": "MgZn3Se4 (P-43m)", "note": "It rests on a trapped carrier's orbital in r²SCAN.", "r²SCAN": 0.6, "HSE06": 0.26, "DD-RSH-CAM": 0.56}, {"member": "Mg3CdTe4 (P-43m)", "note": "It is (+1/−1) in HSE06 and DD-RSH-CAM. It rests on a trapped carrier's orbital in r²SCAN+rVV10.", "r²SCAN+rVV10": 0.68, "HSE06": 0.38, "DD-RSH-CAM": 0.65}, {"member": "MgZnSe2 (P-4m2)", "note": "It is (+1/−1) in HSE06 and DD-RSH-CAM. It rests on a trapped carrier's orbital in r²SCAN+rVV10.", "r²SCAN+rVV10": 0.74, "HSE06": 0.5, "DD-RSH-CAM": 0.84}, {"member": "MgZnO2 (Pmc2_1)", "note": "It rests on a trapped carrier's orbital in r²SCAN. In DD-RSH-CAM a state came from a start with a further trapped hole, which r²SCAN wasn't given.", "r²SCAN": 1.18, "HSE06": 0.7, "DD-RSH-CAM": 2.28}, {"member": "MgO (Fm-3m)", "note": "It rests on a trapped carrier's orbital in r²SCAN. In DD-RSH-CAM a state came from a start with a further trapped hole, which r²SCAN wasn't given.", "r²SCAN": 1.17, "HSE06": 0.31, "DD-RSH-CAM": 1.77}, {"member": "MgAl2O4 (Fd-3m)", "note": "It rests on a trapped carrier's orbital in r²SCAN.", "r²SCAN": 2.0, "HSE06": 1.01, "DD-RSH-CAM": 2.52}], "agreement": {"margin": 0.05, "all methods": {"on_each_member's_sign": {"agree": 6, "disagree": 0}, "on_each_pair's_order": {"agree": 11, "disagree": 2, "too_close_to_tell": 2}}, "DD-RSH-CAM against HSE06": {"on_each_member's_sign": {"agree": 6, "disagree": 0}, "on_each_pair's_order": {"agree": 12, "disagree": 2, "too_close_to_tell": 1}, "mean_difference": 0.91, "mean_absolute_difference_as_percent_of_the_mean_size": 172.8, "mean_absolute_difference_in_changes_between_members_as_percent_of_their_mean_size": 224.2}, "r²SCAN against HSE06": {"on_each_member's_sign": {"agree": 4, "disagree": 0}, "on_each_pair's_order": {"agree": 4, "disagree": 0, "too_close_to_tell": 2}, "mean_difference": 0.667, "mean_absolute_difference_as_percent_of_the_mean_size": 117.1, "mean_absolute_difference_in_changes_between_members_as_percent_of_their_mean_size": 88.3}, "r²SCAN+rVV10 against HSE06": {"on_each_member's_sign": {"agree": 2, "disagree": 0}, "on_each_pair's_order": {"agree": 1, "disagree": 0}, "mean_difference": 0.27, "mean_absolute_difference_as_percent_of_the_mean_size": 61.4, "mean_absolute_difference_in_changes_between_members_as_percent_of_their_mean_size": 50.0}}}, {"quantity": "formation energy from the elements at 0 K, with the Fermi level in mid-gap, in eV", "methods_and_checks": ["The guest comes from its element at 0 K, and any atom that it replaces returns to its own, so no compound limits their chemical potentials. The Fermi level is in the middle of HSE06's gap, and each method has its own lowest charge there. The elements have r²SCAN's structures and magnetic orders in each method, but for weak moments and moves worth under 0.05 eV, and any change that r²SCAN found in a larger supercell is added in each. Unless it's noted otherwise, the r²SCAN and rev-vdW-DF2 values are VASP's, shifted by our DFT code's difference from it on single points in r²SCAN. The HSE06 value comes from the same code and supercells as its levels, with no dispersion forces. The rev-vdW-DF2 value comes from single points in VASP on r²SCAN's structures and spins, at each charge within 0.5 eV of the lowest in r²SCAN. HSE06's and rev-vdW-DF2's formation energies haven't been checked against measurements."], "members": [{"member": "MgZn7Se8 (F-43m)", "r²SCAN": 1.61, "HSE06": 1.72, "rev-vdW-DF2": 1.68}, {"member": "MgZn3Se4 (P-43m)", "r²SCAN": 1.55, "HSE06": 1.66, "rev-vdW-DF2": 1.62}, {"member": "Mg3CdTe4 (P-43m)", "r²SCAN+rVV10": 0.88, "HSE06": 0.93, "rev-vdW-DF2": 0.94}, {"member": "MgZnSe2 (P-4m2)", "r²SCAN+rVV10": 1.54, "HSE06": 1.64, "rev-vdW-DF2": 1.62}, {"member": "MgZnO2 (Pmc2_1)", "note": "In DD-RSH-CAM a state came from a start with a further trapped hole, which r²SCAN wasn't given.", "r²SCAN": 3.96, "HSE06": 4.01, "rev-vdW-DF2": 4.01}, {"member": "MgO (Fm-3m)", "note": "In DD-RSH-CAM a state came from a start with a further trapped hole, which r²SCAN wasn't given.", "r²SCAN": 2.7, "HSE06": 2.7, "rev-vdW-DF2": 2.75}, {"member": "MgAl2O4 (Fd-3m)", "r²SCAN": 3.31, "HSE06": 3.23, "rev-vdW-DF2": 3.37}], "agreement": {"margin": 0.1, "all methods": {"on_each_member's_sign": {"agree": 7, "disagree": 0}, "on_each_pair's_order": {"agree": 18, "disagree": 0, "too_close_to_tell": 3}}, "rev-vdW-DF2 against HSE06": {"on_each_member's_sign": {"agree": 7, "disagree": 0}, "on_each_pair's_order": {"agree": 18, "disagree": 0, "too_close_to_tell": 3}, "mean_difference": 0.0143, "mean_absolute_difference_as_percent_of_the_mean_size": 1.9, "mean_absolute_difference_in_changes_between_members_as_percent_of_their_mean_size": 5.6}, "r²SCAN against HSE06": {"on_each_member's_sign": {"agree": 5, "disagree": 0}, "on_each_pair's_order": {"agree": 9, "disagree": 0, "too_close_to_tell": 1}, "mean_difference": -0.038, "mean_absolute_difference_as_percent_of_the_mean_size": 2.6, "mean_absolute_difference_in_changes_between_members_as_percent_of_their_mean_size": 7.9}, "r²SCAN+rVV10 against HSE06": {"on_each_member's_sign": {"agree": 2, "disagree": 0}, "on_each_pair's_order": {"agree": 1, "disagree": 0}, "mean_difference": -0.075, "mean_absolute_difference_as_percent_of_the_mean_size": 5.8, "mean_absolute_difference_in_changes_between_members_as_percent_of_their_mean_size": 7.0}}}]}